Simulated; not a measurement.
{"formula": "C14H22O4", "space_group": "P-1", "property": "Bader charges", "method": {"name": "r²SCAN+rVV10, with Bader's analysis of the density", "program": "our DFT code", "known_error": "In our tests on over 100 crystals, our DFT code's and VASP's mean charges of an element differed by 0.01 e in the median, and by about 0.3 e at most, in perchlorates, where our DFT code's match a calculation with all the electrons."}, "notes": ["Sites are numbered by element in the order of the structure's list, and are given only where an element's atoms differ by 0.05 e or more.", "A Bader charge is not an oxidation state: in a salt it's usually smaller, and in an alloy it also counts how the atoms share the space.", "Our own script averages the atoms' charges, and gives any maximum of the density on a bond between two like atoms of a non-metal or metalloid to those atoms.", "The remaining notes are on the crystal's structure and ground state.", "In a crystal of molecules, the gap in r²SCAN+rVV10 was typically 35 to 45% narrower than by G₀W₀ in our tests."], "values": {"mean_charges_e": {"C": 0.25, "H": 0.06, "O": -1.18}, "charges_of_unlike_sites_e": {"C1": -0.07, "C2": -0.07, "C3": -0.03, "C4": 0.56, "C5": -0.02, "C6": -0.02, "C7": 0.61, "C8": 0.43, "C9": 0.01, "C10": -0.02, "C11": 0.5, "C12": 0.6, "C13": 0.97, "C14": -0.01, "H1": 0.05, "H2": 0.03, "H3": 0.08, "H4": 0.02, "H5": 0.05, "H6": 0.05, "H7": 0.04, "H8": 0.02, "H9": 0.0, "H10": 0.07, "H11": 0.03, "H12": 0.01, "H13": 0.01, "H14": 0.03, "H15": 0.02, "H16": 0.02, "H17": 0.05, "H18": 0.03, "H19": 0.0, "H20": 0.0, "H21": 0.65, "H22": 0.01, "O1": -1.1, "O2": -1.14, "O3": -1.23, "O4": -1.23}, "mean_basin_volumes_Å3": {"C": 8.8, "H": 6.6, "O": 15.0}}, "structure": {"cell": {"a": 8.214, "b": 9.542, "c": 9.787, "alpha": 65.09, "beta": 85.91, "gamma": 74.61}, "sites": [["C", "2i", 0.029, 0.0468, 0.2588], ["C", "2i", 0.1141, 0.0496, 0.1378], ["C", "2i", 0.1609, 0.5919, 0.2251], ["C", "2i", 0.1566, 0.879, 0.7374], ["C", "2i", 0.1629, 0.1798, 0.5814], ["C", "2i", 0.2378, 0.3657, 0.1436], ["C", "2i", 0.238, 0.7702, 0.8932], ["C", "2i", 0.2591, 0.5271, 0.1183], ["C", "2i", 0.259, 0.0078, 0.6757], ["C", "2i", 0.2801, 0.524, 0.6859], ["C", "2i", 0.3162, 0.6851, 0.6412], ["C", "2i", 0.3444, 0.8346, 0.9363], ["C", "2i", 0.3488, 0.9859, 0.8154], ["C", "2i", 0.3863, 0.7436, 0.4851], ["H", "2i", 0.0547, 0.1089, 0.0251], ["H", "2i", 0.0279, 0.5942, 0.2191], ["H", "2i", 0.0922, -0.0132, 0.3702], ["H", "2i", 0.0666, 0.2244, 0.6465], ["H", "2i", 0.1006, 0.1911, 0.4812], ["H", "2i", 0.1045, 0.3706, 0.1354], ["H", "2i", 0.1717, 0.7119, 0.1993], ["H", "2i", 0.2106, 0.5143, 0.3407], ["H", "2i", 0.1881, 0.5347, 0.6042], ["H", "2i", 0.2485, -0.0072, 0.1482], ["H", "2i", 0.2281, 0.4838, 0.7973], ["H", "2i", 0.2508, 0.2552, 0.5473], ["H", "2i", 0.2873, 0.2779, 0.2567], ["H", "2i", 0.3057, 0.3244, 0.062], ["H", "2i", 0.2998, 0.749, 0.4021], ["H", "2i", 0.3576, 0.9683, 0.6083], ["H", "2i", 0.3923, 0.5244, 0.1228], ["H", "2i", 0.3948, 0.4335, 0.6884], ["H", "2i", 0.4075, 0.8622, 0.4479], ["H", "2i", 0.4073, 0.676, 0.7233], ["H", "2i", 0.4858, 0.8506, 0.0761], ["H", "2i", 0.5067, 0.661, 0.4841], ["O", "2i", 0.1599, 0.7966, 0.644], ["O", "2i", 0.193, 0.6349, 0.9634], ["O", "2i", 0.4165, 0.0834, 0.8233], ["O", "2i", 0.4311, 0.7736, 0.0687]], "relaxed_in": "r²SCAN+rVV10", "starting_structure": "a measured one from the Crystallography Open Database"}, "ground_state": {"method": "r²SCAN+rVV10", "program": "our DFT code", "energy_above_hull_meV_per_atom": 172, "magnetic_order": "none"}, "notes_on_the_results": {"notes": ["The remaining notes are on the crystal's structure and ground state.", "Its volume ends 6% smaller than in the measured structure from which it began. The calculation leaves out thermal and zero-point expansion."]}, "run_times": {"this_property": ["Our DFT code, r²SCAN+rVV10 single point with Bader charges (80 atoms, 60 k-points): 81 s on 16 vCPUs (Intel Xeon)."]}}